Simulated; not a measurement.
{"formula": "PaPuCl5", "space_group": "P2_1/m", "property": "band gap", "method": {"name": "HSE06, without phonons or spin–orbit coupling", "program": "dft", "known_error": "We have no test on such magnets, and in our tests on four magnetic dioxides of actinides HSE06 missed the measured gap by 0.3 eV on average."}, "notes": ["HSE06 with spin–orbit coupling isn't set up here for magnets.", "Coordinates of k are in the reciprocal axes of the conventional cell.", "The remaining notes are on the crystal's structure and ground state.", "Few compounds of Pa have been made, so a missing competing phase is likelier than usual.", "A partly filled 5f shell has several states in r²SCAN, and a calculation can end in one that is up to 0.1 eV per atom above the lowest, with another gap and another ranking of the magnetic orders.", "The ground state's moments on protactinium and plutonium are the spins alone, without the orbital moments that spin–orbit coupling brings. The real moments on protactinium and plutonium, and their order, may be quite different, or they may vanish.", "The ground state's two gaps alone don't show whether spin–orbit coupling has inverted the bands.", "r²SCAN+rVV10 can choose the wrong magnetic order, or give one to a crystal that really has none."], "caution": "Some of these results are doubtful; see the notes after them.", "values": {"band_gap_eV": 0.68, "gap_type": "direct", "valence_top_at": "zone-boundary point k = (0.5, 0, 0.5)", "conduction_bottom_at": "zone-boundary point k = (0.5, 0, 0.5)", "least_direct_gap_eV": 0.68, "band_gap_with_spin_orbit_eV": null}, "structure": {"cell": {"a": 7.415, "b": 3.927, "c": 12.46, "beta": 88.96}, "sites": [["Pa", "2e", 0.0782, 0.25, 0.1646], ["Pu", "2e", 0.5813, 0.25, 0.6609], ["Cl", "2e", 0.1702, 0.25, 0.7729], ["Cl", "2e", 0.1424, 0.25, 0.3829], ["Cl", "2e", 0.4533, 0.25, 0.172], ["Cl", "2e", 0.6464, 0.25, 0.4298], ["Cl", "2e", 0.8135, 0.25, 0.9912]], "relaxed_in": "r²SCAN+rVV10", "starting_structure": "a calculated one from the Alexandria database"}, "ground_state": {"method": "r²SCAN+rVV10", "program": "dft", "energy_above_hull_meV_per_atom": 46, "band_gap_eV": 0.28, "band_gap_with_spin_orbit_eV": 0.22, "magnetic_order": "ferromagnetic", "kind_of_order_is_decided_in_this_method": false}, "notes_on_the_results": {"notes": ["Both edges belong to the majority spin.", "HSE06's state is the lower of two that were found with the d or f orbitals filled differently, by 6 meV per atom.", "Spin–orbit coupling, which is left out, splits the 5f bands of protactinium and plutonium, and may change this gap markedly.", "The remaining notes are on the crystal's structure and ground state.", "The crystal's strongest bonds, judged by their lengths, formed layers before its relaxation, and now form a three-dimensional network.", "The magnetic order is undecided, since the runs disagree on how the lowest states rank.", "The magnetic order is in doubt, since the runs that ranked the orders may have filled the orbitals differently.", "An earlier run with moments ended about 48 meV per atom below the ground state that is given, in a state of the electrons that the final runs didn't find again. So the crystal's energy is probably too high by about that, and the differences between its magnetic orders are in doubt.", "r²SCAN puts the filled 5f levels of protactinium and plutonium too high and the empty ones too low, so the real gap may be much wider than r²SCAN's, as it was by 1.5 to 2 eV in our tests of three dioxides."]}, "run_times": {"this_property": ["HSE06 single point with band energies, 3 runs (14 atoms, 30 k-points, bands at 8 k-points, spin-polarised): 16 to 80 min each on 16 vCPUs (AMD EPYC), summing to 2.9 h.", "PBEsol+U single point, 2 runs (14 atoms, 8 k-points, spin-polarised): 1.7 to 3.0 min each on 4 vCPUs (AMD EPYC).", "PBEsol+U search for the lowest filling of the orbitals (14 atoms, 8 k-points, spin-polarised, light settings): 6.3 min on 4 vCPUs (AMD EPYC).", "HSE06 single point with band energies, with its SCF unconverged, 2 runs (14 atoms, 30 k-points, bands at 8 k-points, spin-polarised): 2.4 to 4.7 min each on 16 vCPUs.", "Together these used 48 vCPU-hours."]}}